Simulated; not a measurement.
{"series": "surface segregation, as the dopant changes (its sublattice: Si sites; crystal: 4H-SiC; face: (0001); cover: H)", "what_changes": "the dopant", "about": "These values are gathered from the members' own records, and the series may have further members that aren't given here. A pair of members is compared in the methods that have both. The methods disagree on it if two put it in opposite orders, each by more than any stated margin, and it's otherwise too close to tell if one is within that margin. Signs are counted likewise. A percentage is null where the mean size is within the margin. Agreement between methods doesn't show that they're right.", "quantities": [{"quantity": "the segregation energy from a deep layer to the lowest site in the outermost layer of the atoms that it replaces, with any cover left in place, in eV", "methods_and_checks": ["Plane-wave PAW DFT on slabs in the DFT code, with no zero-point terms. The structures were relaxed with r²SCAN+rVV10, and any other method is a single point on those. This sort of step missed our check against measurements. Against 6 measured segregation enthalpies on Si(001) and Ge(001), r²SCAN+rVV10 was off by 0.29 eV on average (53% of their mean size), and too low in 4. On the same structures the error was 0.30 eV (53%) in HSE06-D3(BJ), 0.26 eV (47%) in rev-vdW-DF2, 0.28 eV (51%) in RPBE. Of 9 differences over 0.3 eV between those cases, r²SCAN+rVV10 had the right sign in 8, and was off by 0.39 eV (72%) on average. The references are all one laboratory's, from growth that may not have reached equilibrium, and no compound was checked. RPBE has no dispersion term, so can put a state that dispersion binds, as it does a large adsorbed molecule, far too high. The methods' agreement is therefore also counted without it. "], "members": [{"member": "Al", "r²SCAN+rVV10": 0.4, "HSE06-D3(BJ)": 0.4, "rev-vdW-DF2": 0.35, "RPBE": 0.38}, {"member": "B", "r²SCAN+rVV10": -0.17, "HSE06-D3(BJ)": -0.26, "rev-vdW-DF2": -0.15, "RPBE": -0.19}, {"member": "Ge", "r²SCAN+rVV10": -0.2, "HSE06-D3(BJ)": -0.21, "rev-vdW-DF2": -0.21, "RPBE": -0.2, "ωB97M-V": -0.22}, {"member": "P", "note": "The program warned of one of its states in HSE06-D3(BJ).", "r²SCAN+rVV10": -0.24, "HSE06-D3(BJ)": -0.22, "rev-vdW-DF2": -0.2, "RPBE": -0.26}, {"member": "Sn", "r²SCAN+rVV10": -0.64, "HSE06-D3(BJ)": -0.59, "rev-vdW-DF2": -0.64, "RPBE": -0.63, "ωB97M-V": -0.64}], "agreement": {"margin": 0.03, "all methods but RPBE": {"on_each_member's_sign": {"agree": 5, "disagree": 0}, "on_each_pair's_order": {"agree": 7, "disagree": 2, "too_close_to_tell": 1}}, "all methods": {"on_each_member's_sign": {"agree": 5, "disagree": 0}, "on_each_pair's_order": {"agree": 7, "disagree": 2, "too_close_to_tell": 1}}, "HSE06-D3(BJ) against r²SCAN+rVV10": {"on_each_member's_sign": {"agree": 5, "disagree": 0}, "on_each_pair's_order": {"agree": 7, "disagree": 1, "too_close_to_tell": 2}, "mean_difference": -0.006, "mean_absolute_difference_as_percent_of_the_mean_size": 10.3, "mean_absolute_difference_in_changes_between_members_as_percent_of_their_mean_size": 14.4}, "rev-vdW-DF2 against r²SCAN+rVV10": {"on_each_member's_sign": {"agree": 5, "disagree": 0}, "on_each_pair's_order": {"agree": 8, "disagree": 0, "too_close_to_tell": 2}, "mean_difference": 0.0, "mean_absolute_difference_as_percent_of_the_mean_size": 7.3, "mean_absolute_difference_in_changes_between_members_as_percent_of_their_mean_size": 9.8}, "ωB97M-V against r²SCAN+rVV10": {"on_each_member's_sign": {"agree": 2, "disagree": 0}, "on_each_pair's_order": {"agree": 1, "disagree": 0}, "mean_difference": -0.01, "mean_absolute_difference_as_percent_of_the_mean_size": 2.4, "mean_absolute_difference_in_changes_between_members_as_percent_of_their_mean_size": 4.5}, "RPBE against r²SCAN+rVV10": {"on_each_member's_sign": {"agree": 5, "disagree": 0}, "on_each_pair's_order": {"agree": 9, "disagree": 0, "too_close_to_tell": 1}, "mean_difference": -0.01, "mean_absolute_difference_as_percent_of_the_mean_size": 4.2, "mean_absolute_difference_in_changes_between_members_as_percent_of_their_mean_size": 3.7}}}, {"quantity": "the segregation energy from a deep layer to the lowest site in the second outermost layer of the atoms that it replaces, with any cover left in place, in eV", "methods_and_checks": ["Plane-wave PAW DFT on slabs in the DFT code, with no zero-point terms. The structures were relaxed with r²SCAN+rVV10, and any other method is a single point on those. This sort of step missed our check against measurements. Against 6 measured segregation enthalpies on Si(001) and Ge(001), r²SCAN+rVV10 was off by 0.29 eV on average (53% of their mean size), and too low in 4. On the same structures the error was 0.30 eV (53%) in HSE06-D3(BJ), 0.26 eV (47%) in rev-vdW-DF2, 0.28 eV (51%) in RPBE. Of 9 differences over 0.3 eV between those cases, r²SCAN+rVV10 had the right sign in 8, and was off by 0.39 eV (72%) on average. The references are all one laboratory's, from growth that may not have reached equilibrium, and no compound was checked. RPBE has no dispersion term, so can put a state that dispersion binds, as it does a large adsorbed molecule, far too high. The methods' agreement is therefore also counted without it. "], "members": [{"member": "Al", "r²SCAN+rVV10": 0.02, "HSE06-D3(BJ)": 0.02, "rev-vdW-DF2": 0.02, "RPBE": 0.01}, {"member": "B", "r²SCAN+rVV10": 0.05, "HSE06-D3(BJ)": 0.03, "rev-vdW-DF2": 0.04, "RPBE": 0.04}, {"member": "Ge", "r²SCAN+rVV10": 0.01, "HSE06-D3(BJ)": 0.02, "rev-vdW-DF2": 0.01, "RPBE": 0.01, "ωB97M-V": 0.02}, {"member": "P", "note": "The program warned of one of its states in HSE06-D3(BJ).", "r²SCAN+rVV10": -0.05, "HSE06-D3(BJ)": -0.02, "rev-vdW-DF2": -0.05, "RPBE": -0.06}, {"member": "Sn", "r²SCAN+rVV10": -0.16, "HSE06-D3(BJ)": -0.14, "rev-vdW-DF2": -0.15, "RPBE": -0.17, "ωB97M-V": -0.15}], "agreement": {"margin": 0.03, "all methods but RPBE": {"on_each_member's_sign": {"agree": 1, "disagree": 0, "too_close_to_tell": 4}, "on_each_pair's_order": {"agree": 7, "disagree": 0, "too_close_to_tell": 3}}, "all methods": {"on_each_member's_sign": {"agree": 1, "disagree": 0, "too_close_to_tell": 4}, "on_each_pair's_order": {"agree": 7, "disagree": 0, "too_close_to_tell": 3}}, "HSE06-D3(BJ) against r²SCAN+rVV10": {"on_each_member's_sign": {"agree": 1, "disagree": 0, "too_close_to_tell": 4}, "on_each_pair's_order": {"agree": 7, "disagree": 0, "too_close_to_tell": 3}, "mean_difference": 0.008, "mean_absolute_difference_as_percent_of_the_mean_size": 27.6, "mean_absolute_difference_in_changes_between_members_as_percent_of_their_mean_size": 24.5}, "rev-vdW-DF2 against r²SCAN+rVV10": {"on_each_member's_sign": {"agree": 3, "disagree": 0, "too_close_to_tell": 2}, "on_each_pair's_order": {"agree": 7, "disagree": 0, "too_close_to_tell": 3}, "mean_difference": 0.0, "mean_absolute_difference_as_percent_of_the_mean_size": 6.9, "mean_absolute_difference_in_changes_between_members_as_percent_of_their_mean_size": 8.2}, "ωB97M-V against r²SCAN+rVV10": {"on_each_member's_sign": {"agree": 1, "disagree": 0, "too_close_to_tell": 1}, "on_each_pair's_order": {"agree": 1, "disagree": 0}, "mean_difference": 0.01, "mean_absolute_difference_as_percent_of_the_mean_size": 11.8, "mean_absolute_difference_in_changes_between_members_as_percent_of_their_mean_size": 0.0}, "RPBE against r²SCAN+rVV10": {"on_each_member's_sign": {"agree": 3, "disagree": 0, "too_close_to_tell": 2}, "on_each_pair's_order": {"agree": 7, "disagree": 0, "too_close_to_tell": 3}, "mean_difference": -0.008, "mean_absolute_difference_as_percent_of_the_mean_size": 13.8, "mean_absolute_difference_in_changes_between_members_as_percent_of_their_mean_size": 4.1}}}, {"quantity": "the segregation energy from a deep layer to a bare top site, whose covering atom goes to the gas as half a molecule, in eV", "methods_and_checks": ["Plane-wave PAW DFT on slabs in the DFT code, with no zero-point terms. The structures were relaxed with r²SCAN+rVV10, and any other method is a single point on those. This sort of step missed our check against measurements. Against 6 measured segregation enthalpies on Si(001) and Ge(001), r²SCAN+rVV10 was off by 0.29 eV on average (53% of their mean size), and too low in 4. On the same structures the error was 0.30 eV (53%) in HSE06-D3(BJ), 0.26 eV (47%) in rev-vdW-DF2, 0.28 eV (51%) in RPBE. Of 9 differences over 0.3 eV between those cases, r²SCAN+rVV10 had the right sign in 8, and was off by 0.39 eV (72%) on average. The references are all one laboratory's, from growth that may not have reached equilibrium, and no compound was checked. RPBE has no dispersion term, so can put a state that dispersion binds, as it does a large adsorbed molecule, far too high. The methods' agreement is therefore also counted without it. "], "members": [{"member": "Al", "r²SCAN+rVV10": -0.62, "HSE06-D3(BJ)": -1.12, "rev-vdW-DF2": -0.51, "RPBE": -0.58}, {"member": "B", "r²SCAN+rVV10": -1.57, "HSE06-D3(BJ)": -2.09, "rev-vdW-DF2": -1.38, "RPBE": -1.57}, {"member": "P", "note": "The program warned of one of its states in HSE06-D3(BJ).", "r²SCAN+rVV10": -1.23, "HSE06-D3(BJ)": -1.23, "rev-vdW-DF2": -1.2, "RPBE": -1.3}], "agreement": {"margin": 0.03, "all methods but RPBE": {"on_each_member's_sign": {"agree": 3, "disagree": 0}, "on_each_pair's_order": {"agree": 3, "disagree": 0}}, "all methods": {"on_each_member's_sign": {"agree": 3, "disagree": 0}, "on_each_pair's_order": {"agree": 3, "disagree": 0}}, "HSE06-D3(BJ) against r²SCAN+rVV10": {"on_each_member's_sign": {"agree": 3, "disagree": 0}, "on_each_pair's_order": {"agree": 3, "disagree": 0}, "mean_difference": -0.34, "mean_absolute_difference_as_percent_of_the_mean_size": 29.8, "mean_absolute_difference_in_changes_between_members_as_percent_of_their_mean_size": 54.7}, "rev-vdW-DF2 against r²SCAN+rVV10": {"on_each_member's_sign": {"agree": 3, "disagree": 0}, "on_each_pair's_order": {"agree": 3, "disagree": 0}, "mean_difference": 0.11, "mean_absolute_difference_as_percent_of_the_mean_size": 9.6, "mean_absolute_difference_in_changes_between_members_as_percent_of_their_mean_size": 16.8}, "RPBE against r²SCAN+rVV10": {"on_each_member's_sign": {"agree": 3, "disagree": 0}, "on_each_pair's_order": {"agree": 3, "disagree": 0}, "mean_difference": -0.01, "mean_absolute_difference_as_percent_of_the_mean_size": 3.2, "mean_absolute_difference_in_changes_between_members_as_percent_of_their_mean_size": 11.6}}}]}